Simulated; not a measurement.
{"formula": "Mg2Hg", "space_group": "Pnma", "property": "Bader charges", "method": {"name": "r²SCAN, with Bader's analysis of the density", "program": "our DFT code", "known_error": "In our tests on over 100 crystals, our DFT code's and VASP's mean charges of an element differed by 0.01 e in the median, and by about 0.3 e at most, in perchlorates, where our DFT code's match a calculation with all the electrons."}, "notes": ["A Bader charge is not an oxidation state: in a salt it's usually smaller, and in an alloy it also counts how the atoms share the space.", "Our own script averages the atoms' charges, and gives any maximum of the density on a bond between two like atoms of a non-metal or metalloid to those atoms.", "Electrons between the atoms, as in an electride, count as an atom's unless the density has a maximum there.", "The values leave out spin–orbit coupling."], "structure": {"cell": {"a": 6.181, "b": 4.605, "c": 8.812}, "sites": [["Mg", "4c", 0.0449, 0.25, 0.2088], ["Mg", "4c", 0.1765, 0.25, 0.5591], ["Hg", "4c", 0.2161, 0.25, 0.882]], "relaxed_in": "r²SCAN", "starting_structure": "a measured one from the Crystallography Open Database"}, "values": {"mean_charges_e": {"Mg": 1.46, "Hg": -2.92}, "mean_basin_volumes_Å3": {"Mg": 7.8, "Hg": 47.2}}, "ground_state": {"method": "r²SCAN", "program": "our DFT code", "energy_above_hull_meV_per_atom": 0, "magnetic_order": "none"}, "run_times": {"this_property": ["Our DFT code, r²SCAN single point with Bader charges (12 atoms, 360 k-points): 11 s on 16 vCPUs (AMD EPYC)."]}}